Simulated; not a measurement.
{"formula": "CdO", "space_group": "I4/m", "property": "band gap", "method": {"name": "HSE06, without phonons or spin–orbit coupling, but for the values that name the coupling", "program": "dft", "known_error": "In our tests on 31 oxides and halides of Zn, Cd, Ga, In, Ge, Sn or Sb, HSE06's gap was nearly always narrower than the measured one, by 0.55 eV on average."}, "notes": ["Coordinates of k are in the reciprocal axes of the conventional cell."], "values": {"band_gap_eV": 1.59, "gap_type": "indirect, but nearly direct", "valence_top_at": "zone-boundary point k = (1, 0, 0)", "conduction_bottom_at": "Γ", "least_direct_gap_eV": 1.61, "least_direct_gap_at": "Γ", "band_gap_with_spin_orbit_eV": 1.58}, "measured": ["Measured on CdO (phase not stated): band gap 0.84 eV (low-temperature data where available).", "Measured on CdO (Fm-3m): optical gap 2.3 eV.", "Measured on CdO (Fm-3m): optical gap 2.29 eV (polycrystal, direct, Burstein-shifted, electron concentration 0.9 to 1.6e20 cm-3, photocurrent quantum yield spectra).", "Measured on CdO (Fm-3m): smallest direct gap 2.3 eV (approximate).", "Measured on CdO (rock salt, Fm-3m): smallest direct gap 2.3 eV.", "Measured on CdO (Fm-3m): smallest direct gap 2.22 eV (polycrystal, optical, degenerate n-type, annealed at 800 C, Burstein shifted, photocurrent spectroscopy)."], "structure": {"cell": {"a": 9.066, "c": 3.76}, "sites": [["Cd", "8h", 0.1108, 0.289, 0], ["O", "8h", 0.1231, 0.7078, 0]], "relaxed_in": "r²SCAN", "starting_structure": "a calculated one from the Alexandria database"}, "ground_state": {"method": "r²SCAN", "program": "dft", "energy_above_hull_meV_per_atom": 171, "band_gap_eV": 0.62, "magnetic_order": "none"}, "notes_on_the_results": {"notes": ["The gap with spin–orbit coupling is HSE06's, less the 0.01 eV that the coupling takes from the gap in r²SCAN on this structure.", "The remaining notes are on the crystal's structure and ground state.", "The crystal lies 171 meV per atom above another structure of this formula, a measured one (COD 9006671) in space group Fm-3m."]}, "run_times": {"this_property": ["HSE06 single point with band energies (8 atoms, 162 k-points, bands at 3 k-points): 34 s on 16 vCPUs (Intel Xeon).", "r²SCAN+SOC single point with band energies (8 atoms, 160 k-points, with a search for the band edges over many further k-points): 13 s on 16 vCPUs (Intel Xeon).", "Together these used 13 vCPU-minutes.", "Of these, the runs added for a study of the band edges with spin–orbit coupling (methods run: r²SCAN+SOC) used 3.5 vCPU-minutes.", "A calculation may also rest on runs that weren't added for it."]}}